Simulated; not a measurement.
{"formula": "MoS2", "space_group": "P6_3/mmc", "property": "point defect", "of": {"defect": "Na on Mo's site"}, "method": {"name": "HSE06 supercell at one k-point, with the atoms relaxed from where r²SCAN+rVV10 left them after a search in PBEsol, and corrected for its size, with r²SCAN+rVV10's changes of energy in a larger supercell of 114 atoms", "program": "VASP 6.6.1, with our DFT code for the band gap and the permittivities, and pydefect 0.10.1 for the correction", "known_error": "This sort of defect wasn't checked systematically, but donors' levels deeper than 0.1 eV were 0.3 eV from measured ones on average, and anion vacancies' 0.5 eV; those tests had no larger supercell and no relaxation in the hybrid. This method failed a later check on impurities of many sorts, though it would have passed without the cases in Ge. It missed 11 of 52 measured levels, and we allowed at most a fifth. With each missed one put at a band edge, it was off by 17% of the gap on average, and a guess of mid-gap by 24%. That leaves out 54 more, which it hadn't settled or hadn't been run for. Of the 33 in hosts other than Ge it missed 2, and was off by 9%, against that guess's 24%."}, "notes": ["Charges from +1 to −3 were calculated, in a supercell of 54 atoms whose images lie 9.5 Å apart. There, at one mean-value k-point, away from Γ, VASP relaxed 19 defect structures with PBEsol, and then, with r²SCAN+rVV10, the best at each charge that the defect held. A relaxation stops, often at its first step in the second functional, once it is predicted to gain under 4 meV more in the first or 8 meV in the second, and that gain is counted. One that runs out of steps may have up to 50 meV left. The size correction (after Kumagai and Oba) uses a static permittivity of 5.8 to 14.8 by axis.", "Each charge's spin was chosen at a k-point that splits degenerate levels, and in PBEsol unless another came close there, so a higher one may be the true one. Only the nearest neighbours are listed, so longer bonds may be left out."], "caution": "Some of these results are doubtful; see the notes after them.", "values": {"host_band_gap_eV": 1.45, "stable_charges": [0, -1, -2], "transition_levels": [{"charges": "0/-1", "above_valence_band_eV": 0.16, "below_conduction_band_eV": 1.29}, {"charges": "-1/-2", "above_valence_band_eV": 0.97, "below_conduction_band_eV": 0.48}], "capture_of_a_carrier": {"charge_before": -2, "captures": "hole", "zero_phonon_line_eV": 0.97, "relaxation_energy_eV": 0.04, "mean_phonon_energy_meV": null, "huang_rhys_factor": null, "classical_barrier_to_nonradiative_capture_eV": null, "emission_peak_if_radiative_eV": 0.94, "emission_width_at_300_K_eV": 0.1}}, "structure": {"cell": {"a": 3.173, "c": 12.435}, "sites": [["Mo", "2c", "1/3", "2/3", 0.25], ["S", "4f", "1/3", "2/3", 0.6249]], "relaxed_in": "r²SCAN+rVV10", "starting_structure": "a measured one from the Crystallography Open Database"}, "ground_state": {"method": "r²SCAN+rVV10", "program": "our DFT code", "energy_above_hull_meV_per_atom": 0, "magnetic_order": "none"}, "notes_on_the_results": {"notes": ["VASP then relaxed the perfect cell and five of the defect's structures in HSE06, on the same lattice but without dispersion forces. The perfect cell's atoms moved by up to 0.02 Å, which gained 0.19 eV, and the defect's structures were given the same moves beforehand. The valence-band top is the perfect cell's highest level, moved by r²SCAN's step from its k-point to the true top. The gap of 1.45 eV is HSE06's by our DFT code on r²SCAN's structure, less the 0.02 eV by which relaxing narrowed it at the cell's k-point.", "With r²SCAN+rVV10, VASP also relaxed the states that are stable or nearly so in a larger supercell, of 114 atoms whose images lie 13.8 Å apart, and corrected them likewise. That changed their energies by −0.09 eV at +1, −0.19 eV at 0, −0.26 eV at −1, −0.29 eV at −2 and −0.31 eV at −3. HSE06 wasn't run in that cell, and its energies at those charges are given the same changes.", "As the Fermi level rises through the gap, the defect's charge goes from 0 to −1, then −2. (0/−1) lies 0.16 eV above the valence-band top and 1.29 eV below the conduction-band bottom. (−1/−2) lies 0.97 eV above the valence-band top and 0.48 eV below the conduction-band bottom. No positive state was found to be stable in the gap (though the crossing (+1/0) lies only 0.37 eV inside the valence band).", "Counting from the valence-band top, the study from r²SCAN+rVV10's energies, in HSE06's gap of 1.47 eV on r²SCAN's structure, has (0/−1) at 0.23 eV; (−1/−2) at 0.93 eV; (−2/−3) at 1.40 eV.", "At a charge of −2, with one unpaired electron and 75% of the atoms' spin on five Mo, it has 6 S at 2.54 to 2.56 Å, where Mo had 6 S at 2.39 Å. At a charge of −1, with two unpaired electrons and 89% of the atoms' spin on six Mo, it has 6 S at 2.56 Å, where Mo had 6 S at 2.39 Å. At a charge of 0, with one unpaired electron and 72% of the atoms' spin on three Mo, it has 6 S at 2.54 to 2.58 Å, where Mo had 6 S at 2.39 Å.", "The defect's own relaxation in HSE06 gained 0.02 eV at +1, 0.02 eV at 0, 0.01 eV at −1, 0.01 eV at −2 and 0.00 eV at −3.", "At a charge of −2 the defect can capture a hole from the valence-band top, which frees 0.97 eV. The atoms then move, by 0.7 amu^½ Å in mass-weighted distance, and give 0.04 eV to phonons, so the emission peaks at 0.94 eV. They relax too little within the cell for the phonons' energy to be told from noise, but by a classical estimate the band is 0.10 eV wide at half its height at 300 K. As it came, that energy is 35 meV, for a Huang–Rhys factor of 1.0, which is only for information. The two states' parabolas cross 6.0 eV up, which is the classical barrier to capture without light. Any error in HSE06's gap passes into these energies. With so little relaxation the barrier can't be told from noise either. In our one test, HSE06 put the emission of C in GaN 0.6 eV too low.", "Not every starting structure settled in the search for a distortion that traps a hole at a charge of −3, so a lower state at a charge of −2 may have been missed.", "In r²SCAN another spin lay about as low at a charge of −1 and −2. The hybrid wasn't run with that spin, so such a charge may be more stable than it seems here.", "The functionals r²SCAN+rVV10, HSE06 and DD-RSH-CAM agree that this defect can turn negative (an acceptor level), but not on its charges: in r²SCAN+rVV10 it is stable at a charge of 0, −1, −2 and −3; in HSE06 and DD-RSH-CAM at 0, −1 and −2. A level counts here however deep it is, and needn't dope the crystal. Further charges may be stable in r²SCAN+rVV10. Of the levels that can be compared, (0/−1) differs most: r²SCAN+rVV10, HSE06 and DD-RSH-CAM put it 16%, 11% and 11% of the way up their gaps, and differ by 5% of the gap. These results aren't independent: each hybrid starts from r²SCAN+rVV10's structures and spins and tries no other charge, and r²SCAN+rVV10 takes HSE06's band edges.", "Across a series of dopants on Mo's site in this crystal, r²SCAN+rVV10, HSE06 and DD-RSH-CAM agree on the trend of the levels that all three give as values. Among 20 dopants, 224 pairs of those levels have the same charges and lie at least 5% of the gap apart in some functional, and all three put 224 of these pairs in the same order. That leaves out any level that one of them doesn't settle, on which they may agree less. On whether a dopant can turn positive, negative, both or neither anywhere in the gap, they agree for 19 of the 20 whose stable charges all three give.", "The remaining notes are on the crystal's structure and ground state.", "At its size, the gap in r²SCAN+rVV10 is typically 20 to 40% too narrow, by our tests, and can be under half the real one."]}, "run_times": {"this_property": ["Our DFT code, r²SCAN single point, 2 runs (6 atoms): 4 s (98 k-points) and 9 s (432 k-points) on 4 vCPUs (Intel Xeon).", "Our DFT code, r²SCAN single point with band energies, 4 runs (6 atoms): from 7 s (98 k-points, bands at 8 k-points) to 11 s (98 k-points, bands at 79 k-points) on 4 vCPUs (Intel Xeon), summing to 34 s.", "Our DFT code, HSE06 single point with band energies (6 atoms, 243 k-points, bands at 4 k-points): 47 s on 16 vCPUs (Intel Xeon).", "Our DFT code, r²SCAN DFPT Γ-point phonons, permittivity and Born charges with their ground state (6 atoms, 243 k-points, further k-points of its own for the field's response): 12 s on 16 vCPUs (Intel Xeon).", "pydefect, finite-size charge corrections, 33 runs: 2 to 3 s each on 4 vCPUs (AMD EPYC), summing to 74 s.", "Its runs, timed or not, include those on the perfect crystal, and the semilocal search for the defect's structures."]}}